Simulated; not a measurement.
{"what": "The passage of one Re atom through graphene with a six-atom hole (one ring) whose 6 rim atoms are replaced by N.", "series": ["Metals through graphene with a six-atom hole (one ring) whose 6 rim atoms are replaced by N (the metal changes)", "Re through openings in graphene (the opening changes)"], "method": "Plane-wave PAW DFT in our DFT code, with a smooth cutoff about 510 eV, Gaussian smearing of 0.05 eV, a dipole correction and a search for lower electronic states at each minimum and top. Structures, and every value that names no other method, are from r²SCAN+rVV10 on a shifted 2×2 k-mesh, at its own lattice constant. The values of HSE06+rVV10, rev-vdW-DF2, RPBE are single points at those structures, and not their own minima or saddles. HSE06's rVV10 has our DFT code's own fitted damping. RPBE has no dispersion. Each value under energies includes the change that r²SCAN+rVV10 gave on a shifted 4×4 k-mesh. The periodic cell is neutral, with one guest, and the sheet free-standing, with no substrate, metal film or field. Energies are static, with no zero-point or thermal terms, and with collinear spin and no spin–orbit coupling.", "search": "The learned potential PET-MAD-S 1.6 proposed the structures: it dropped the atom on up to ten spots of each face (or of one, where they're alike) and put it at 16 random places in the sheet, all within 3.4 Å of the defect's middle. The minima and tops given here were then relaxed in r²SCAN+rVV10, with every atom free and the cell fixed, the tops by a climbing elastic band. The atom was also dropped into the widest channel in r²SCAN+rVV10 itself. The path is the lowest over all those hops, which may be joined through copies by symmetry. Hops that looked far lower than the highest weren't climbed. No path was tried on which the atom stays behind in place of one of the sheet's, so a lower route may exist.", "lab_check": "The barriers are unchecked, as we found no measured one for a metal's passage through a known opening. Against related measurements, mostly on supported sheets or bulk crystals, r²SCAN+rVV10 missed two of our marks. Taking a top under the free atom's energy plus 0.3 eV as passable, it gave 4 of 5 reported outcomes (3 of them inferred with DFT's help), but not the only one that was blocked, Au at bilayer silica. For K on graphene it gave a binding 46% (0.46 eV) stronger, and a height just over 7% lower, than those on graphite, against marks of 25% and 7%. It met our marks on 6 bond lengths in graphene's holes (1.2% off on average; 4 are EXAFS fits of N-doped carbon powders) and on adatoms' sites and magnetism (5 of 6 right, but not Co's site).", "known_errors": "The search can miss a lower path or minimum. A second one, with other random starts and twice the effort, moved 5 of 58 random cases' barriers by over 0.1 eV: one down by 0.4 eV (53%), and four up by 8 to 14%. Another learned potential led DFT to a barrier over 0.1 eV lower in 2 of 27 (by 4 to 5%), and to such a deeper minimum in 1 of 28 (by 7% of its binding). Cells about twice as large moved 10 barriers by 0.05 eV on average (1.5% of their mean, but 45% of the smallest), and their binding energies by up to 7%, though the cases that depend most on the k-mesh weren't among them. In 4 cases VASP, on the same structures, differed by up to 0.02 eV in the barrier (at most 8%) and up to 0.13 eV in the binding energy (29% of that one).", "definitions": "A minimum counts if the guest has pulled none of the sheet's atoms from its place and lies within 4.2 Å of the defect's axis, or else only where no other was found. A landing is the lowest such one that an atom dropped from that side relaxed into, which can lie within the sheet, or at which the proposed paths stopped at over 0.5 Å from the middle on that side, if the way from there has the same top. A barrier is the path's top over that landing, so it leaves out the energy to get away again afterwards. The binding energy is the free atom's and the empty sheet's, less that of the deepest minimum that counts, which needn't lie on the path. A height is over the sheet's middle plane, as that lies about the atom. The solid metal is hcp Re.", "empty_sheet": {"cell": "C60N6", "unstrained_lattice_constant_A": 2.455, "faces_are_alike": true, "widest_straight_channel_radius_to_the_nuclei_A": 2.84, "buckling_A": 0.01, "cell_moment_muB": {"r²SCAN+rVV10": 0.0, "HSE06+rVV10": 0.0, "rev-vdW-DF2": 0.0, "RPBE": 0.0}, "work_function_of_the_upper_face_eV": 4.77, "about": "This is the lowest form that was found from starts near the plain cut. One whose atoms have hopped to other sites could be lower.", "largest_move_as_the_opening_relaxed_A": 0.07}, "free_atom_moment_muB": {"r²SCAN+rVV10": 5.0, "HSE06+rVV10": 5.0, "rev-vdW-DF2": 5.0, "RPBE": 5.0}, "outcome": "From above the atom relaxes as far as it does from below, so no barrier was found on the way in. What holds it back is the depth of its minimum. In r²SCAN+rVV10 the opening holds the atom 4.3 eV more tightly than the perfect sheet does, so getting away costs more than passing.", "energies": {"barrier_from_above_eV": {"r²SCAN+rVV10": 0.0}, "binding_energy_eV": {"r²SCAN+rVV10": 4.47, "HSE06+rVV10": 3.92, "rev-vdW-DF2": 4.52, "RPBE": 3.64}, "deepest_minimum_over_the_solid_metal_eV": {"r²SCAN+rVV10": 3.49}, "deepest_minimum_over_an_adatom_on_the_perfect_sheet_eV": {"r²SCAN+rVV10": -4.3, "HSE06+rVV10": -3.91, "rev-vdW-DF2": -4.47, "RPBE": -4.19}}, "agreement": {"binding_energy": "The 4 functionals span 0.88 eV (20% of r²SCAN+rVV10's value), and agree on the sign."}, "landing_from_above": {"height_A": -0.0, "nearest_neighbours_A": {"N": [2.02, 2.03]}, "guest_hirshfeld_moment_muB": 2.94, "guest_bader_charge_e": 1.31, "largest_move_of_a_sheet_atom_A": 0.08, "cell_moment_muB": {"r²SCAN+rVV10": 3.0, "HSE06+rVV10": 3.0, "rev-vdW-DF2": 1.2, "RPBE": 3.0}, "work_function_of_the_upper_face_eV": 4.11}, "structures": {"about": "Cartesian positions in Å, from r²SCAN+rVV10, of the guest and of 24 of the sheet's atoms about its way.", "cell": [[14.728, 0.0, 0.0], [-7.364, 12.755, 0.0], [0.0, 0.0, 14.0]], "empty": ["C -1.16 3.50 0.00", "N 0.00 2.84 0.00", "C -1.22 4.94 0.00", "C 2.45 -2.76 0.00", "N 2.46 -1.42 0.00", "N 2.46 1.42 -0.01", "C 3.62 0.74 -0.01", "C 1.16 3.50 -0.01", "C 2.45 2.76 -0.01", "C 3.62 -0.74 -0.01", "C -3.67 -3.53 0.00", "C -4.89 -1.41 0.00", "C -4.89 1.41 0.00", "C -3.62 0.74 0.01", "C -1.22 -4.94 0.01", "C -2.45 -2.76 0.01", "C -1.16 -3.50 0.01", "C -3.62 -0.74 0.01", "N -2.46 -1.42 0.01", "N -2.46 1.42 0.00", "C -3.66 3.53 0.00", "C -2.45 2.76 0.00", "N 0.00 -2.84 0.00", "C 1.16 -3.50 0.00"], "landing_from_above": ["Re -0.91 0.00 0.00", "C -1.18 3.48 0.00", "N -0.01 2.77 0.00", "C -1.22 4.92 0.00", "C 2.45 -2.75 0.00", "N 2.46 -1.41 0.00", "N 2.46 1.41 0.00", "C 3.62 0.74 0.00", "C 1.17 3.46 0.00", "C 2.45 2.75 0.00", "C 3.62 -0.74 0.00", "C -3.65 -3.50 0.00", "C -4.90 -1.41 0.00", "C -4.90 1.41 0.00", "C -3.67 0.70 0.00", "C -1.22 -4.92 0.00", "C -2.42 -2.76 0.00", "C -1.18 -3.48 0.00", "C -3.67 -0.70 0.00", "N -2.42 -1.35 0.00", "N -2.42 1.35 0.00", "C -3.65 3.50 0.00", "C -2.42 2.76 0.00", "N -0.01 -2.77 0.00", "C 1.17 -3.46 0.00"]}, "run_times": ["relaxation with r²SCAN+rVV10 in our DFT code (2 atoms): 4 s on 8 vCPUs (AMD EPYC).", "starting structures, relaxed by the learned potential PET-MAD-S 1.6 (66 atoms): 56 s on 4 vCPUs (AMD EPYC).", "r²SCAN+rVV10 relaxations in our DFT code, with searches for lower electronic states, 8 runs (66 to 67 atoms): 69 to 1,135 s each on 16 vCPUs (AMD EPYC, AMD EPYC 9755, Intel Xeon).", "a search for resting places and paths, by the learned potential PET-MAD-S 1.6 (67 atoms): 141 s on 8 vCPUs (AMD EPYC).", "single points in our DFT code, with searches for lower electronic states, by r²SCAN+rVV10, rev-vdW-DF2, RPBE, 3 runs (1 to 67 atoms): 37 to 1,289 s each on 16 vCPUs (AMD EPYC, Intel Xeon).", "HSE06+rVV10 single point in our DFT code, started from r²SCAN+rVV10's, with searches for lower electronic states (67 atoms): 39 s on one H100.", "HSE06+rVV10 single point in our DFT code, started from r²SCAN+rVV10's, with searches for lower electronic states, 2 runs (1 to 66 atoms): 15 to 32 s each on one H200.", "r²SCAN+rVV10 relaxation of the solid metal in our DFT code (2 atoms): 11 s on 8 vCPUs (AMD EPYC)."]}